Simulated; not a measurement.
{"formula": "MnSe", "space_group": "P6_3mc", "property": "core-level shift in X-ray photoemission", "of": {"line": "Se 3d", "reference": "2H-NbSe₂, in space group 194"}, "method": {"name": "r²SCAN without spin–orbit coupling, with a core electron taken out of one atom in a supercell of 32 atoms, and the valence electrons relaxed (ΔSCF). Our own script subtracts the reference crystal's result", "program": "VASP 6.6.1, with our DFT code and pydefect 0.10.1 for a charged supercell's images", "known_error": "Our only tests on magnets were ten lines of Fe, Co, Ni, NiO, Co₃Sn₂S₂, CuBi₂O₄ and VN (to which r²SCAN gives moments), of which divalent Cu's lay 1.5 eV below the measured one, and the others from 0.7 below to 0.4 above, while in ionic oxides without moments most lines were about 1 eV too high."}, "notes": ["The spins were started in the crystal's antiferromagnetic order. The reference, 2H-NbSe₂, is calculated with no moments allowed, so any shift includes what the moments themselves do.", "The hole leaves the supercell charged. The screening part includes a correction of +0.38 eV for its periodic images, with the electrons' permittivity of 5.8 to 6.0 that our DFT code gives in PBEsol+U.", "Counted from the valence band's top, as the known error's measurements of such crystals are too, a shift tells as much of that top as of the atom's charge. Counted from the Fermi level, as most spectra are, the line would lie higher by up to that top's real distance from the conduction band. The top is r²SCAN's, whose error differs between kinds of state, so a small shift between two crystals with unlike tops may be the functional's.", "A positive shift is a higher binding energy than the reference's. The initial-state part is from the level's depth in the ground state, and the screening part is positive where the hole is screened less well than in the reference. Satellites, vibrations and surfaces are left out.", "The level's depth is from the crystal's own cell, and the screening part from two runs of the supercell with the same settings, with the hole and without. There the hole's atom is a species of its own, and the others may have softer PAW files.", "The reference was calculated at its measured structure.", "The remaining notes are on the crystal's structure and ground state.", "r²SCAN can choose the wrong magnetic order, or give one to a crystal that really has none."], "caution": "The crystal's structure or ground state is in some doubt; see the notes after the results.", "structure": {"cell": {"a": 4.133, "c": 6.767}, "sites": [["Mn", "2b", "1/3", "2/3", 0], ["Se", "2b", "1/3", "2/3", 0.3746]], "relaxed_in": "r²SCAN", "starting_structure": "a measured one from the Crystallography Open Database"}, "values": {"binding_energy_from_the_valence_band_top_eV": 53.31, "binding_energy_shift_eV": 0.21, "initial_state_part_eV": -0.66, "screening_part_eV": 0.88, "counted_from": "the valence band's top", "reference_counted_from": "the Fermi level"}, "ground_state": {"method": "r²SCAN", "program": "our DFT code", "energy_above_hull_meV_per_atom": 0, "magnetic_order": "antiferromagnetic"}, "notes_on_the_results": {"notes": ["The remaining notes are on the crystal's structure and ground state.", "In its magnetic order, a distortion strains the crystal by up to 0.5%, which is averaged out in the structure that is given.", "Without a U, the gap in r²SCAN of a compound with moments on an open d shell can be several times too narrow."]}, "run_times": {"this_property": ["Our DFT code, PBEsol+U DFPT permittivity and Born charges with their ground state (8 atoms, 90 k-points, further k-points of its own for the field's response, spin-polarised): 31 s on 16 vCPUs (AMD EPYC).", "pydefect, image-charge correction: 2 s on 4 vCPUs (AMD EPYC).", "Its runs, timed or not, include those on its reference."]}}